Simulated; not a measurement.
{"formula": "La10MgTi7O30", "space_group": "P3", "property": "band gap", "method": {"name": "HSE06, without phonons or spin–orbit coupling, but for the values that name the coupling", "program": "dft", "known_error": "In our tests on 25 oxides of early transition metals to which it gave 2 to 4 eV, HSE06 missed the measured gap, mostly an edge of absorption, by 0.4 eV on average, and was usually too wide."}, "values": {"band_gap_eV": 3.8, "gap_type": "indirect", "valence_top_at": "M", "conduction_bottom_at": "Γ", "least_direct_gap_eV": 3.88, "least_direct_gap_at": "M", "band_gap_with_spin_orbit_eV": 3.79}, "structure": {"cell": {"a": 5.571, "c": 22.079}, "sites": [["La", "1a", 0, 0, 0], ["La", "1a", 0, 0, 0.1788], ["La", "1a", 0, 0, 0.4845], ["La", "1a", 0, 0, 0.6727], ["La", "1b", "1/3", "2/3", 0.0781], ["La", "1b", "1/3", "2/3", 0.3892], ["La", "1b", "1/3", "2/3", 0.5634], ["La", "1b", "1/3", "2/3", 0.8919], ["La", "1c", "2/3", "1/3", 0.2877], ["La", "1c", "2/3", "1/3", 0.7829], ["Mg", "1a", 0, 0, 0.3332], ["Ti", "1a", 0, 0, 0.8358], ["Ti", "1b", "1/3", "2/3", 0.234], ["Ti", "1b", "1/3", "2/3", 0.7298], ["Ti", "1c", "2/3", "1/3", 0.1246], ["Ti", "1c", "2/3", "1/3", 0.4386], ["Ti", "1c", "2/3", "1/3", 0.622], ["Ti", "1c", "2/3", "1/3", 0.9438], ["O", "3d", 0.0046, 0.5688, 0.9787], ["O", "3d", 0.0072, 0.4306, 0.4802], ["O", "3d", 0.1063, 0.3413, 0.2794], ["O", "3d", 0.1084, 0.7747, 0.7837], ["O", "3d", 0.3278, 0.095, 0.0852], ["O", "3d", 0.3292, 0.2307, 0.5876], ["O", "3d", 0.3346, 0.1097, 0.8808], ["O", "3d", 0.3456, 0.2387, 0.3835], ["O", "3d", 0.4374, 0.4387, 0.1801], ["O", "3d", 0.4438, 0.0019, 0.6864]], "relaxed_in": "r²SCAN", "starting_structure": "a calculated one from the Materials Project"}, "ground_state": {"method": "r²SCAN", "program": "dft", "energy_above_hull_meV_per_atom": 16, "band_gap_eV": 2.77, "magnetic_order": "none"}, "notes_on_the_results": {"notes": ["The gap with spin–orbit coupling is HSE06's, less the 0.01 eV that the coupling takes from the gap in r²SCAN on this structure."]}, "run_times": {"this_property": ["HSE06 single point with band energies (48 atoms, 16 k-points, bands at 2 k-points): 2.3 min on 32 vCPUs (Intel Xeon).", "r²SCAN+SOC single point with band energies (48 atoms, 16 k-points, with a search for the band edges over many further k-points): 4.6 min on 16 vCPUs (Intel Xeon).", "Together these used 2.4 vCPU-hours.", "Of these, the runs added for a study of the band edges with spin–orbit coupling (methods run: r²SCAN+SOC) used 73 vCPU-minutes.", "A calculation may also rest on runs that weren't added for it."]}}